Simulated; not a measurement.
{"formula": "RbVP2O7", "space_group": "P2_1/c", "property": "refractive index and optical absorption", "method": {"name": "r²SCAN+U by independent particles, moved to HSE06's gap, without excitons, local fields, phonons or spin–orbit coupling", "program": "dft", "known_error": "We have no test on magnets, and in our tests on 54 other crystals with direct gaps over 1.2 eV, it missed the refractive index measured below the gap by 3% on average."}, "notes": ["The onsets share the error of HSE06's gap. In our tests on seven magnetic oxides of Ti or V, HSE06's gap was 0.9 to 2.2 eV wider than the measured one.", "Coordinates of k are in the reciprocal axes of the conventional cell.", "The remaining notes are on the crystal's structure and ground state.", "In our tests on oxides, the gap in r²SCAN with a U missed measured ones by 0.5 eV on average, and was about as often too wide as too narrow.", "r²SCAN+U can choose the wrong magnetic order, or give one to a crystal that really has none."], "caution": "Some of these results are doubtful; see the notes after them.", "values": {"refractive_index_at_long_wavelengths": 1.65, "electronic_permittivity": 2.72, "refractive_index_at_589_nm": 1.67, "refractive_index_at_589_nm_by_polarisation": {"at 11° from a": 1.64, "along b": 1.68, "at 27° from c": 1.69}, "birefringence_at_long_wavelengths": 0.049, "birefringence_at_589_nm": 0.057, "abbe_number": 37, "onset_of_direct_absorption_at_1_per_μm_eV": 3.27, "onset_above_band_gap_eV": 0.07, "onset_of_direct_absorption_at_10_per_μm_eV": 5.3, "direct_absorption_at_589_nm_per_μm": 0, "efficiency_of_an_ideal_solar_cell_0.5_μm_thick_by_direct_absorption_percent": 2.1}, "structure": {"cell": {"a": 7.523, "b": 10.074, "c": 8.27, "beta": 105.79}, "sites": [["Rb", "4e", 0.1839, 0.1846, 0.0494], ["V", "4e", 0.2376, 0.6002, 0.2606], ["P", "4e", 0.1355, 0.5966, 0.8322], ["P", "4e", 0.438, 0.6338, 0.6885], ["O", "4e", 0.0004, 0.5, 0.2751], ["O", "4e", 0.0906, 0.7376, 0.764], ["O", "4e", 0.1484, 0.5889, 0.0164], ["O", "4e", 0.3219, 0.6036, 0.5119], ["O", "4e", 0.3356, 0.5577, 0.811], ["O", "4e", 0.3691, 0.0743, 0.7704], ["O", "4e", 0.4503, 0.7206, 0.237]], "relaxed_in": "r²SCAN+U (U = 1 eV on V)", "starting_structure": "a measured one from the Crystallography Open Database"}, "ground_state": {"method": "r²SCAN+U", "program": "dft", "energy_above_hull_meV_per_atom": 0, "magnetic_order": "ferromagnetic", "kind_of_order_is_decided_in_this_method": false}, "notes_on_the_results": {"notes": ["Every transition is moved up by 1.70 eV, which makes the least direct gap 3.21 eV, as in HSE06. That is also its band gap, to within 0.02 eV.", "The transition across r²SCAN+U's least direct gap, at the zone-boundary point k = (0.5, 0, 0), is forbidden or nearly so: its Kane energy 2|p|²/m is under 0.01 eV. No transition at that point up to 3.0 eV higher has a mean Kane energy of 1 eV.", "Some polarisation reaches 1 per μm at 3.26 eV, and at 3.41 eV all of them do, a spread of 0.15 eV. The first polarisation lies nearly perpendicular to the ab plane and the last at 44° from a, 53° apart.", "Up to 10 eV, the mean ε₂, smoothed by 0.1 eV, has 5 peaks, of which the lowest in energy and the most prominent are 0.32 at 3.5 eV, 0.82 at 5.5 eV, 0.86 at 6.9 eV and 1.7 at 8.7 eV.", "The shift exceeds the gap that it corrects, so the strength of the absorption near the edge is uncertain. Where that absorption is strong, the index is uncertain too, even at long wavelengths. In a magnet one shift for all transitions is crude, and those within an ion's own shell, which colour many such crystals, are missing.", "The remaining notes are on the crystal's structure and ground state.", "The magnetic order is undecided, since the lowest states are too close to rank with confidence.", "The gap depends on the order: in r²SCAN+U and on the same k-points, another state, with opposed spins and no net moment, has a gap that is 0.06 eV wider."]}, "run_times": {"this_property": ["HSE06 single point with band energies (44 atoms, 12 k-points, bands at 8 k-points, spin-polarised): 1.7 min on 32 vCPUs (Intel Xeon).", "r²SCAN+U single point with independent-particle optics (44 atoms, 64 k-points, 302 bands, k·p interpolation between the k-points, spin-polarised): 2.6 min on 16 vCPUs (AMD EPYC).", "r²SCAN+U single point with independent-particle optics (44 atoms, 64 k-points, 1 k-point for the optics, 82 empty bands, spin-polarised): 2.7 min on 16 vCPUs (AMD EPYC).", "Together these used 2.3 vCPU-hours."]}}